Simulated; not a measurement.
{"formula": "Ba2Sn3O8", "space_group": "C2/m", "property": "Seebeck coefficient against doping and temperature", "of": {"carriers": "holes"}, "method": {"name": "Boltzmann equation at a constant relaxation time, on HSE06's bands with spin–orbit coupling, as our own script fitted them to its levels and r²SCAN's", "program": "The DFT code and BoltzTraP2 26.3.1"}, "notes": ["BoltzTraP2 interpolated the bands from 212 k-points that symmetry leaves distinct, and misses further points near the edges by about 1 meV.", "Each mass is that of one parabolic band with as many holes and the same conductivity or Seebeck coefficient.", "While one sign of carrier conducts, the coefficient depends on how the relaxation time changes with energy, and not on its length. The second set of values has scattering in proportion to the density of states, which in doped crystals missed measurements by more, nearly always falling short, and sometimes had the wrong sign.", "Doping only moves the Fermi level in the static crystal's bands, which is crude at 10²¹ per cm³. Phonon drag and polarons are left out, and whether the crystal can be so doped or so heated isn't calculated.", "The remaining notes are on the crystal's structure and ground state.", "The gap in r²SCAN is typically 20 to 30% too narrow, by our tests."], "caution": "Some of these results are doubtful; see the notes after them.", "structure": {"cell": {"a": 12.628, "b": 6.49, "c": 5.475, "beta": 110.01}, "sites": [["Ba", "4i", 0.2822, 0, 0.832], ["Sn", "2a", 0, 0, 0], ["Sn", "4h", 0, 0.2594, 0.5], ["O", "4i", 0.0914, 0, 0.4031], ["O", "4i", 0.3966, 0, 0.5215], ["O", "8j", 0.0929, 0.2169, 0.8853]], "relaxed_in": "r²SCAN", "starting_structure": "a calculated one, made by putting other elements into a structure from the Materials Project or the Crystallography Open Database and relaxing it with the learned potential PET-OMat"}, "values": {"net_doping_per_cm3": [1e+18, 1e+19, 1e+20, 1e+21], "seebeck_coefficient_microvolt_per_K": {"300 K": [652, 454, 258, 75], "600 K": [719, 521, 323, 133], "900 K": [768, 570, 372, 181]}, "seebeck_coefficient_with_scattering_by_density_of_states_microvolt_per_K": {"300 K": [622, 424, 231, 52], "600 K": [685, 487, 289, 91], "900 K": [724, 525, 327, 129]}, "seebeck_coefficient_by_axis_microvolt_per_K": {"best conducting": {"300 K": [656, 458, 260, 75], "600 K": [717, 518, 320, 126], "900 K": [757, 559, 361, 166]}, "second": {"300 K": [652, 453, 256, 70], "600 K": [711, 512, 314, 119], "900 K": [757, 558, 361, 170]}, "third": {"300 K": [612, 414, 222, 126], "600 K": [808, 610, 419, 266], "900 K": [890, 692, 495, 300]}}, "conductivity_over_relaxation_time_1e18_per_ohm_m_s": {"300 K": [0.012, 0.12, 1.2, 9.9], "600 K": [0.0094, 0.094, 0.92, 7.9], "900 K": [0.007, 0.07, 0.69, 6.0]}, "conductivity_over_relaxation_time_by_axis_1e18_per_ohm_m_s": {"best conducting": {"300 K": [0.022, 0.22, 2.2, 19], "600 K": [0.018, 0.18, 1.8, 15], "900 K": [0.013, 0.13, 1.3, 11]}, "second": {"300 K": [0.012, 0.12, 1.1, 9.6], "600 K": [0.0089, 0.089, 0.87, 7.1], "900 K": [0.0063, 0.063, 0.61, 5.2]}, "third": {"300 K": [0.0016, 0.016, 0.14, 0.93], "600 K": [0.0014, 0.014, 0.14, 1.5], "900 K": [0.0018, 0.018, 0.18, 1.9]}}, "fermi_level_below_the_valence_band_top_eV": {"300 K": [-0.14, -0.08, -0.01, 0.09], "600 K": [-0.33, -0.21, -0.09, 0.06], "900 K": [-0.54, -0.37, -0.19, 0.01]}, "conductivity_mass_in_electron_masses": {"300 K": [2.4, 2.4, 2.4, 2.8], "600 K": [3.0, 3.0, 3.0, 3.6], "900 K": [4.0, 4.0, 4.1, 4.7]}, "seebeck_mass_in_electron_masses": {"300 K": [3.4, 3.4, 3.4, 2.6], "600 K": [2.9, 2.9, 2.8, 2.6], "900 K": [2.8, 2.8, 2.8, 2.7]}, "highest_power_factor_over_relaxation_time_1e10_W_per_m_K2_s": {"300 K": 9.3, "600 K": 15, "900 K": 20}, "doping_at_that_power_factor_per_cm3": {"300 K": 3e+20, "600 K": 5e+20, "900 K": 1e+21}, "seebeck_coefficient_at_that_power_factor_microvolt_per_K": {"300 K": 171, "600 K": 181, "900 K": 181}, "gap_of_these_bands_eV": 3.86}, "ground_state": {"method": "r²SCAN", "program": "dft", "energy_above_hull_meV_per_atom": 46, "magnetic_order": "none"}, "notes_on_the_results": {"notes": ["The bands are r²SCAN's, corrected by a fit to HSE06's own levels at 39 k-points. Near the edges the fit misses a point that is left out of it by about 5 meV, on average.", "The bands have a gap of 3.86 eV, against a gap of 2.85 eV in r²SCAN with spin–orbit coupling.", "Within 0.3 eV of their top, the valence bands have maxima at a point near k = (0.01, 0.51, 0) (2 valleys) and at a point near k = (1, 0.28, −0.5) (2 valleys, 0.27 eV lower). Here k is in the reciprocal axes of the conventional cell. Valleys with a barrier of under 15 meV between them count as one.", "The values without an axis are for grains of all orientations side by side. In so low a symmetry the axes are the conductivity's principal ones, which are found anew at each doping and temperature. It can conduct under 5% as well along the third as it does at best, so the coefficient there is of little use.", "The highest power factor is sought among the dopings of 10¹⁷ to 10²¹ per cm³ that give the coefficient the carriers' own sign, and leave the Fermi level within 0.5 eV of the gap. At 900 K it is still rising at one of those limits."], "on_the_method": {"known_error": "In our only tests with gaps over 1 eV in r²SCAN, on three oxides and TiCoSb, whose gaps reach 2.2 eV, it fell short of all 14 measured coefficients, typically by a third."}}, "run_times": {"this_property": ["r²SCAN+SOC single point with band energies, 6 runs (13 atoms, 48 k-points): from 10 s (bands at 5 k-points) to 22 s (bands at 73 k-points) on 16 vCPUs (AMD EPYC), summing to 1.7 min.", "Gaussian-process model of a hybrid's correction to the bands, 3 runs: 1 to 2 s each on 4 vCPUs (AMD EPYC), summing to 5 s.", "HSE06+SOC single point with band energies, 2 runs (13 atoms, 24 k-points, light settings): 93 s (bands at 12 k-points) and 2.0 min (bands at 18 k-points) on 16 vCPUs (AMD EPYC).", "BoltzTraP2, band interpolation and Boltzmann transport (13 atoms, 13 bands, 212 irreducible k-points): 7 s on 4 vCPUs (AMD EPYC).", "BoltzTraP2, band interpolation and search for valleys (13 atoms, 13 bands, 212 irreducible k-points): 4 s on 4 vCPUs (AMD EPYC).", "Together these used 86 vCPU-minutes."]}}